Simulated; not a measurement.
{"material": "amorphous SiO₂/largely crystalline HfO₂ with an oxide layer of 75% Pm and 25% Eu", "family": "dipole layers between amorphous silica and largely crystalline hafnia", "design": {"dopant": "Eu", "codopant": "Pm", "share": 75}, "added_cations_1e14_per_cm2": {"Eu": 1.81, "Pm": 5.44}, "method": "Learned potentials made this structure. NEP89 quenched the two films, and PET-MAD relaxed them, and then, with every mass set to 25 u, melted the middle of the stack at 5000 K, held it at 3200 K for 4.5 ps, cooled it to 1400 K in 9 ps and then to 100 K, and relaxed it. r²SCAN in VASP at 420 eV (PAW, Γ point, dipole correction) then relaxed it for up to 12 steps, towards 0.12 eV/Å. Atoms tagged 0 stayed where the potentials put them, and those tagged 2 moved as one body. A threshold shift is the vacuum step of a blank, which is the same stack with a layer of HfO₂, less this stack's. The learned potential is poor for open 4f shells, so it melted Y in place of Eu, and only the DFT relaxation tells the two apart. There Eu is trivalent, with its 4f electrons held in the core, so their levels are left out of the gap. The learned potential is poor for open 4f shells, so it melted La in place of Pm, and only the DFT relaxation tells the two apart. There Pm is trivalent, with its 4f electrons held in the core, so their levels are left out of the gap. Our DFT code has no PAW file of Eu, Gd or Yb with 4f in the core, so VASP calculated these cells. The undoped ones are our DFT code's.", "check_against_measurements": "This method missed its check: for six elements, differences between mean shifts were 0.32 V off, where 0.25 was allowed and predicting no change gives 0.44. That supports a large change's direction, and not its size. The other quantities are unchecked. No measured shift was compared for Eu. No measured shift was compared for Pm.", "limits": "There is no silicon channel, gate metal or fixed charge, and the layer was put at the interface by hand. The potentials have no explicit long-range electrostatics. PET-MAD's energies favour large dipoles more than r²SCAN's do, so it probably exaggerates differences between layers. The slab's free faces can set its gap. The melt's height is fixed by an assumed volume for each oxide, which the added thickness mostly repeats.", "note": "This is one small glass. Its step scatters from glass to glass by 0.6 to 1.2 V, depending on the layer, so only the mean of many is a prediction. A state's shares are of its weight inside VASP's PAW spheres, and another division would give other shares.", "caution": "Some of these results are doubtful; see the notes after them.", "zero_of_the_shifts": "The blank only adds HfO₂ to HfO₂, which should shift nothing, yet its vacuum step lies 0.26 ± 0.05 V from that of the stack with no layer, for an unknown cause. So the zero of these shifts is unsure by about that much, and those from the blank were mostly more negative than the measured ones.", "threshold_shift_of_all_cells_V": {"mean": -0.5, "standard_error": 0.063, "cells": 128, "mean_from_the_stack_with_no_layer": -0.236}, "r2SCAN": {"vacuum_step_hafnia_less_silica_eV": -0.226, "slab_gap_eV": 3.959, "highest_filled_state_shares": {"O": 0.95, "Si": 0.0, "Hf": 0.05, "Eu": 0.0, "Pm": 0.0}, "lowest_empty_state_shares": {"O": 0.21, "Si": 0.02, "Hf": 0.4, "Eu": 0.02, "Pm": 0.36}, "threshold_shift_V": -1.697, "largest_force_left_eV_per_angstrom": 0.085, "dopants": {"Eu": {"effective_coordination_number": 5.61, "oxygen_bond_angstrom": 2.286, "share_of_its_oxygens_on_Si": 0.73, "share_of_its_oxygens_on_Hf": 0.27}, "Pm": {"effective_coordination_number": 5.9, "oxygen_bond_angstrom": 2.416, "share_of_its_oxygens_on_Si": 0.48, "share_of_its_oxygens_on_Hf": 0.64}}, "Si_O_Si_bridges": 39, "oxygens_on_one_Si": 18, "O_O_bonds": 0}, "structure_from_the_learned_potentials": {"cell_angstrom": [10.5, 10.5, 29.0], "elements": "O O O O O Si O Si O O O O Si O Si O Si O Si O O O O Si O Si Si Si O Si O O O Si O Si Si O Si Si O O Si O O Si O Si O O O O O O O Si Si O O O O Si O O O O O O Si O O Si O O O O Hf O Hf Hf Hf Hf O O O O O O O Hf O O O O O O Hf O Hf Hf O O O O O O Hf O O O O Hf O Hf O O O Hf O Hf O O O O Hf O O O O O Hf Hf Hf O O Hf Hf O O Hf O Hf Hf Hf Eu O O O O O O Pm Pm O Pm O O Eu O Pm Pm Pm O O", "tags": "11101000101010011001111111101001000111111101001000110011101000000100001011211122222121222121112122121111212211212121222222112212221211111211211211111111111111111111", "positions_angstrom": [[3.787, 1.543, 10.278], [2.206, 7.711, 9.735], [7.332, 4.376, 12.915], [7.817, 4.798, 7.826], [1.2, 5.398, 10.547], [1.522, 1.25, 6.075], [5.402, 3.393, 7.569], [4.64, 0.647, 6.206], [5.742, 9.364, 13.024], [2.52, 8.545, 5.255], [4.214, 4.523, 9.612], [1.077, 5.396, 6.556], [4.68, 0.496, 9.385], [9.558, 6.74, 7.787], [8.636, 4.002, 6.669], [9.344, 1.006, 8.963], [4.486, 6.202, 14.941], [3.071, 0.876, 5.961], [10.462, 2.067, 8.428], [5.94, 5.804, 11.212], [3.005, 6.255, 14.286], [7.811, 6.964, 9.624], [2.573, 2.993, 12.17], [0.053, 4.201, 10.585], [3.328, 9.176, 13.73], [1.114, 7.019, 10.763], [4.578, 10.238, 13.801], [1.106, 8.886, 5.972], [10.329, 3.974, 12.156], [4.436, 5.568, 5.574], [0.708, 10.421, 5.512], [0.521, 2.916, 9.708], [4.964, 9.688, 5.572], [10.241, 6.297, 6.367], [1.336, 2.779, 5.469], [6.782, 5.893, 12.619], [4.69, 4.697, 11.121], [5.694, 6.487, 13.709], [6.785, 2.929, 12.163], [0.384, 0.392, 12.763], [7.975, 6.976, 12.326], [9.303, 4.899, 9.865], [2.011, 4.146, 6.102], [9.494, 0.882, 12.03], [1.316, 8.785, 7.599], [4.153, 4.334, 8.053], [4.122, 0.974, 12.86], [5.995, 3.208, 6.044], [0.04, 7.7, 5.589], [4.352, 5.691, 7.194], [10.105, 7.562, 10.655], [3.594, 5.541, 11.886], [7.597, 3.036, 5.939], [9.241, 5.176, 5.7], [3.543, 9.757, 9.48], [3.047, 1.54, 11.766], [8.503, 7.698, 10.901], [9.753, 3.099, 7.41], [4.956, 4.844, 15.627], [5.626, 4.54, 5.18], [3.855, 8.33, 7.494], [4.02, 8.399, 5.864], [4.667, 7.1, 5.128], [5.421, 1.825, 5.44], [1.115, 1.322, 7.62], [6.132, 0.26, 10.038], [2.792, 3.655, 7.455], [5.012, 0.698, 7.79], [2.661, 8.774, 8.516], [3.067, 4.83, 5.06], [5.258, 3.356, 11.817], [8.626, 5.834, 8.755], [5.823, 0.443, 20.343], [4.758, 0.263, 17.996], [2.316, 2.021, 23.939], [2.27, 5.857, 20.221], [4.145, 9.901, 19.752], [9.207, 9.722, 18.372], [7.566, 8.419, 23.512], [2.315, 5.832, 22.417], [0.566, 8.42, 23.515], [0.566, 3.168, 23.514], [7.566, 6.946, 22.124], [4.403, 7.422, 15.988], [0.565, 9.67, 21.93], [0.502, 1.293, 14.149], [0.567, 1.697, 22.124], [5.817, 7.274, 23.938], [0.566, 4.42, 21.932], [4.724, 1.792, 16.715], [9.314, 9.713, 23.885], [1.559, 5.973, 17.554], [9.673, 2.117, 16.366], [0.814, 9.607, 16.17], [9.315, 2.021, 23.938], [9.426, 0.591, 20.398], [4.067, 8.418, 23.515], [7.565, 1.696, 22.124], [9.674, 8.452, 16.875], [5.815, 5.832, 22.416], [7.65, 1.56, 18.8], [10.458, 7.092, 15.473], [7.585, 2.637, 10.794], [6.454, 2.509, 16.026], [2.316, 7.272, 23.94], [6.347, 6.297, 17.534], [5.815, 0.583, 22.414], [9.316, 7.272, 23.94], [0.72, 8.188, 19.096], [2.366, 0.175, 20.17], [4.064, 4.418, 21.933], [0.53, 6.166, 19.344], [7.565, 9.669, 21.928], [10.414, 5.308, 16.458], [4.064, 9.668, 21.931], [8.482, 4.67, 15.814], [2.313, 9.714, 23.888], [2.315, 0.583, 22.415], [0.566, 6.946, 22.125], [9.316, 0.584, 22.413], [5.816, 2.023, 23.939], [5.815, 4.464, 23.89], [9.26, 6.702, 17.794], [0.579, 1.174, 18.283], [7.566, 3.168, 23.515], [4.066, 1.696, 22.125], [10.369, 4.199, 18.314], [4.065, 6.945, 22.128], [7.564, 4.419, 21.931], [2.313, 4.463, 23.891], [0.987, 1.098, 16.195], [9.316, 5.833, 22.415], [7.513, 6.375, 19.219], [8.098, 8.963, 15.78], [7.049, 8.413, 19.162], [0.5, 10.053, 19.637], [7.706, 10.236, 19.727], [9.315, 4.462, 23.888], [4.192, 8.199, 18.869], [8.095, 0.745, 10.437], [5.816, 9.714, 23.888], [9.433, 2.45, 18.281], [6.688, 4.364, 16.713], [4.066, 3.168, 23.516], [1.833, 4.738, 13.045], [0.621, 4.289, 14.901], [2.801, 1.809, 16.171], [7.67, 4.192, 18.545], [4.952, 3.414, 18.048], [5.901, 5.644, 20.203], [5.094, 0.122, 15.282], [5.879, 8.732, 16.955], [9.205, 3.09, 14.164], [7.156, 1.733, 13.171], [7.94, 9.843, 13.612], [0.019, 9.399, 13.291], [1.667, 7.289, 12.256], [1.509, 8.162, 14.413], [9.23, 6.019, 20.306], [3.836, 5.94, 18.483], [4.067, 7.83, 11.919], [6.202, 3.165, 20.011], [1.729, 0.516, 11.833], [8.127, 9.241, 11.127]]}, "structure_after_r2SCAN": {"cell_angstrom": [10.5, 10.5, 29.0], "elements": "O O O O O Si O Si O O O O Si O Si O Si O Si O O O O Si O Si Si Si O Si O O O Si O Si Si O Si Si O O Si O O Si O Si O O O O O O O Si Si O O O O Si O O O O O O Si O O Si O O O O Hf O Hf Hf Hf Hf O O O O O O O Hf O O O O O O Hf O Hf Hf O O O O O O Hf O O O O Hf O Hf O O O Hf O Hf O O O O Hf O O O O O Hf Hf Hf O O Hf Hf O O Hf O Hf Hf Hf Eu O O O O O O Pm Pm O Pm O O Eu O Pm Pm Pm O O", "tags": "11101000101010011001111111101001000111111101001000110011101000000100001011211122222121222121112122121111212211212121222222112212221211111211211211111111111111111111", "positions_angstrom": [[3.81, 1.602, 10.209], [2.26, 7.657, 9.668], [7.464, 4.391, 12.87], [7.817, 4.798, 7.826], [1.203, 5.396, 10.57], [1.522, 1.25, 6.075], [5.402, 3.393, 7.569], [4.64, 0.647, 6.206], [5.905, 9.354, 12.845], [2.52, 8.545, 5.255], [4.276, 4.504, 9.603], [1.077, 5.396, 6.556], [4.68, 0.499, 9.376], [9.558, 6.74, 7.787], [8.636, 4.002, 6.669], [9.336, 0.992, 8.898], [4.624, 6.315, 14.914], [3.071, 0.876, 5.961], [10.462, 2.067, 8.428], [6.023, 5.823, 11.2], [3.225, 6.435, 14.108], [7.844, 7.0, 9.604], [2.671, 3.036, 12.142], [0.047, 4.198, 10.603], [3.53, 9.247, 13.652], [1.18, 7.03, 10.724], [4.793, 10.279, 13.631], [1.106, 8.886, 5.972], [10.323, 3.959, 12.171], [4.436, 5.568, 5.574], [0.708, 10.421, 5.512], [0.509, 2.919, 9.706], [4.964, 9.688, 5.572], [10.241, 6.297, 6.367], [1.336, 2.779, 5.469], [6.914, 5.912, 12.577], [4.781, 4.698, 11.099], [5.847, 6.516, 13.688], [6.91, 2.957, 12.107], [0.402, 0.513, 12.662], [8.104, 6.982, 12.275], [9.31, 4.914, 9.869], [2.011, 4.146, 6.102], [9.544, 0.929, 11.857], [1.316, 8.785, 7.599], [4.153, 4.334, 8.053], [4.275, 1.012, 12.726], [5.995, 3.208, 6.044], [0.04, 7.7, 5.589], [4.352, 5.691, 7.194], [10.178, 7.596, 10.593], [3.667, 5.546, 11.818], [7.597, 3.036, 5.939], [9.241, 5.176, 5.7], [3.512, 9.794, 9.456], [3.124, 1.587, 11.716], [8.581, 7.74, 10.859], [9.753, 3.099, 7.41], [4.994, 4.967, 15.674], [5.626, 4.54, 5.18], [3.855, 8.33, 7.494], [4.02, 8.399, 5.864], [4.667, 7.1, 5.128], [5.421, 1.825, 5.44], [1.115, 1.322, 7.62], [6.139, 0.267, 10.014], [2.792, 3.655, 7.455], [5.012, 0.698, 7.79], [2.661, 8.774, 8.516], [3.067, 4.83, 5.06], [5.369, 3.383, 11.819], [8.626, 5.834, 8.755], [6.125, 0.631, 20.066], [5.11, 0.352, 17.72], [2.649, 2.192, 23.638], [2.636, 6.029, 19.956], [4.462, 10.067, 19.494], [9.543, 9.895, 18.179], [7.899, 8.59, 23.21], [2.647, 6.004, 22.115], [0.899, 8.591, 23.213], [0.899, 3.339, 23.213], [7.899, 7.117, 21.822], [4.519, 7.542, 15.945], [0.898, 9.841, 21.628], [0.501, 1.455, 14.017], [0.899, 1.868, 21.823], [6.15, 7.445, 23.637], [0.899, 4.591, 21.63], [5.013, 1.886, 16.455], [9.647, 9.884, 23.584], [1.79, 6.135, 17.349], [9.855, 2.242, 16.295], [0.924, 9.81, 16.004], [9.648, 2.192, 23.636], [9.745, 0.858, 20.088], [4.399, 8.59, 23.214], [7.898, 1.867, 21.822], [9.781, 8.628, 16.647], [6.148, 6.003, 22.115], [7.912, 1.771, 18.59], [10.572, 7.212, 15.333], [7.622, 2.666, 10.691], [6.667, 2.719, 15.689], [2.648, 7.443, 23.639], [6.597, 6.469, 17.312], [6.148, 0.754, 22.112], [9.648, 7.443, 23.638], [1.061, 8.355, 18.96], [2.699, 0.354, 19.895], [4.396, 4.589, 21.632], [0.873, 6.357, 19.157], [7.898, 9.84, 21.627], [10.556, 5.453, 16.363], [4.397, 9.84, 21.629], [8.636, 4.834, 15.686], [2.646, 9.885, 23.587], [2.648, 0.754, 22.113], [0.899, 7.118, 21.824], [9.649, 0.755, 22.112], [6.148, 2.194, 23.637], [6.148, 4.635, 23.589], [9.475, 6.905, 17.624], [0.931, 1.35, 18.066], [7.898, 3.339, 23.213], [4.399, 1.867, 21.824], [10.604, 4.347, 18.154], [4.398, 7.116, 21.826], [7.896, 4.59, 21.63], [2.646, 4.634, 23.59], [1.188, 1.285, 16.017], [9.649, 6.004, 22.114], [7.8, 6.552, 18.996], [8.177, 9.126, 15.611], [7.34, 8.62, 18.853], [0.827, 10.22, 19.406], [8.001, 10.43, 19.464], [9.648, 4.633, 23.586], [4.506, 8.347, 18.655], [8.106, 0.766, 10.373], [6.149, 9.885, 23.586], [9.756, 2.555, 18.222], [6.854, 4.492, 16.615], [4.399, 3.339, 23.214], [1.877, 4.79, 13.028], [0.727, 4.307, 14.893], [3.072, 1.85, 15.957], [7.914, 4.4, 18.378], [5.303, 3.445, 17.856], [6.163, 5.805, 19.936], [5.41, 0.189, 15.071], [6.067, 8.847, 16.788], [9.249, 3.195, 14.22], [7.326, 1.737, 13.073], [8.029, 9.967, 13.471], [0.016, 9.53, 13.225], [1.761, 7.351, 12.192], [1.623, 8.335, 14.319], [9.537, 6.213, 20.049], [4.129, 6.171, 18.227], [4.16, 7.712, 12.072], [6.501, 3.37, 19.792], [1.795, 0.582, 11.803], [8.199, 9.278, 11.086]]}, "notes_on_the_results": {"known_limit": "Where our DFT code holds a lanthanide's 4f shell in the core, it uses pslibrary's PAW files with an added f projector. That projector was set by agreement with VASP, so a repeat in VASP isn't wholly independent. "}, "run_times": ["melt and quench of 2 cells with the learned potential PET-MAD, 64 runs (164 atoms): 1,916 to 7,999 s each on 4 vCPUs (AMD EPYC, Intel Xeon).", "r²SCAN relaxation in VASP, 128 runs (164 atoms): 861 to 7,116 s each on 16 vCPUs (AMD EPYC, Intel Xeon).", "HSE06 single point in VASP, 4 runs (164 atoms): 1,146 to 2,007 s each on 16 vCPUs (AMD EPYC)."]}